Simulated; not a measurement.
{"formula": "La5Ge3F", "space_group": "I4/mcm", "property": "Bader charges", "method": {"name": "r²SCAN, with Bader's analysis of the density", "program": "our DFT code", "known_error": "In our tests on over 100 crystals, our DFT code's and VASP's mean charges of an element differed by 0.01 e in the median, and by about 0.3 e at most, in perchlorates, where our DFT code's match a calculation with all the electrons."}, "notes": ["Sites are numbered by element in the order of the structure's list, and are given only where an element's atoms differ by 0.05 e or more.", "A Bader charge is not an oxidation state: in a salt it's usually smaller, and in an alloy it also counts how the atoms share the space.", "Our own script averages the atoms' charges, and gives any maximum of the density on a bond between two like atoms of a non-metal or metalloid to those atoms.", "Electrons between the atoms, as in an electride, count as an atom's unless the density has a maximum there.", "The remaining notes are on the crystal's structure and ground state.", "r²SCAN can give a metal moments that are too large, or that the real one lacks, and can choose the wrong order."], "structure": {"cell": {"a": 8.182, "c": 14.395}, "sites": [["La", "4c", 0, 0, 0], ["La", "16l", 0.1709, 0.6709, 0.1432], ["Ge", "4a", 0, 0, 0.25], ["Ge", "8h", 0.3735, 0.8735, 0], ["F", "4b", 0, 0.5, 0.25]], "relaxed_in": "r²SCAN", "starting_structure": "a calculated one from the Alexandria database"}, "values": {"mean_charges_e": {"La": 1.27, "Ge": -1.83, "F": -0.88}, "charges_of_unlike_sites_e": {"La1": 1.06, "La2": 1.32, "Ge1": -2.04, "Ge2": -1.72}, "mean_basin_volumes_Å3": {"La": 25.3, "Ge": 33.8, "F": 12.9}}, "ground_state": {"method": "r²SCAN", "program": "our DFT code", "energy_above_hull_meV_per_atom": 64, "magnetic_order": "ferromagnetic"}, "run_times": {"this_property": ["Our DFT code, r²SCAN single point with Bader charges (18 atoms, 200 k-points, spin-polarised): 93 s on 16 vCPUs (Intel Xeon)."]}}